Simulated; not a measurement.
{"formula": "Li3PtRh3O8", "space_group": "R-3m", "property": "relaxed structure and formation energy", "method": {"name": "r²SCAN", "program": "dft", "known_error": "On oxides and halides in our tests, it missed measured formation enthalpies by 0.07 eV per atom and volumes by 1% on average. Its competing phases and elements may have used any of our builds. Put on one zero, their energies agreed within 0.13 meV per atom in nine of ten, but about one magnetic run in fifty ended in another state."}, "notes": ["A learned potential took the relaxation's first steps, and DFT finished it. No distortion of lower symmetry was looked for, except any that an order of spins or orbitals brings, so the crystal may be unstable against one.", "The values with spin–orbit coupling rest on a further run, with no atom moved. All the others leave it out.", "The hull is built from a list of measured and predicted phases of these elements, in the same method. Most of those were relaxed by a learned potential and then loosely by DFT, which in a few left the potential's cell as it was.", "In our tests the cohesive energies of 22 transition metals missed by 0.4 eV per atom on average, and a compound carries its elements' errors in proportion.", "A label such as O1 counts that element's sites, in the structure's order.", "The formation energy is relative to bcc Li, fcc Pt, fcc Rh and O₂ molecules.", "Our list of phases has no other structure of this formula, so none was compared.", "In our tests on compounds of Rh, Ir, Pd, Pt or Au with oxygen or a halogen, the gap in r²SCAN was typically 30 to 50% narrower than HSE06's, which may itself be too wide."], "values": {"formation_energy_eV_per_atom": -1.255, "energy_above_hull_meV_per_atom": 42, "cohesive_energy_eV_per_atom": 4.55, "band_gap_eV": 1.79, "gap_is_direct": true, "least_direct_gap_eV": 1.79, "density_g_per_cm3": 7.08, "volume_Å3_per_atom": 10.2, "magnetic_order": "none", "formation_energy_with_spin_orbit_eV_per_atom": -1.262, "band_gap_with_spin_orbit_eV": 1.81, "least_direct_gap_with_spin_orbit_eV": 1.81, "dimensions_of_bonding": 3, "is_polar": false, "nearest_neighbours_Å": {"Pt–O": 2.02, "Rh–O": 2.06, "Li–O": 2.18}, "neighbours": {"Li": "6 O (2 at 2.18 and 4 at 2.19 Å) [LiO₆ octahedron, angles 86 to 94°]", "Pt": "6 O at 2.02 Å [PtO₆ octahedron, angles 84 to 96°]", "Rh": "6 O (4 at 2.06 and 2 at 2.07 Å) [RhO₆ octahedron, angles 82 to 98°]", "O1": "3 Rh at 2.07 Å and 3 Li at 2.18 Å", "O2": "1 Pt at 2.02 Å, 2 Rh at 2.06 Å and 2 Li at 2.19 Å"}, "shortest_distances_of_other_pairs_Å": {"Li–Pt": 2.95, "Li–Rh": 2.95, "Li–Li": 3.05, "Pt–Rh": 3.05, "Rh–Rh": 3.05}, "lowest_mixture_of_other_formulas": [{"formula": "LiRh2O4", "space_group": "P2_1/c", "share_of_atoms": 0.467, "formation_energy_eV_per_atom": -1.236, "structure_is_by_analogy": true}, {"formula": "Li23Rh17O40", "space_group": "P-1", "share_of_atoms": 0.314, "formation_energy_eV_per_atom": -1.508, "structure_is_by_analogy": true}, {"formula": "LiPt3O4", "space_group": "P-43n", "share_of_atoms": 0.144, "formation_energy_eV_per_atom": -0.932, "structure_is_by_analogy": true}, {"formula": "Li2PtO3", "space_group": "C2", "share_of_atoms": 0.075, "formation_energy_eV_per_atom": -1.495, "structure_is_from": "the Materials Project"}], "energy_above_that_mixture_meV_per_atom": 42}, "structure": {"cell": {"a": 6.108, "c": 14.207}, "sites": [["Li", "9d", 0.5, 0, 0.5], ["Pt", "3a", 0, 0, 0], ["Rh", "9e", 0.5, 0, 0], ["O", "6c", 0, 0, 0.2575], ["O", "18h", 0.1635, 0.8365, 0.0736]], "relaxed_in": "r²SCAN", "before_relaxation": {"source": "a calculated one from the Alexandria database", "space_group": "R-3m", "cell": {"a": 6.211, "c": 14.374}, "sites": [["Li", "9d", 0.5, 0, 0.5], ["Pt", "3a", 0, 0, 0], ["Rh", "9e", 0.5, 0, 0], ["O", "6c", 0, 0, 0.2582], ["O", "18h", 0.1638, 0.8362, 0.0729]]}}, "notes_on_the_results": {"notes": ["Through its 6 O, Li shares edges with 4 Li, 2 Pt and 4 Rh, and corners with 6 Rh. Through its 6 O, Pt shares edges with 6 Li and 6 Rh. Through its 6 O, Rh shares edges with 4 Li, 2 Pt and 4 Rh, and corners with 6 Li.", "No moments survive from a start with parallel spins.", "The band gap is direct, at a point near k = (0, 0.44, 0.99). Here k is in the reciprocal axes of the conventional cell."]}, "run_times": {"relaxation_and_ground_state": ["The learned potential PET-MAD, first guess at the structure, which DFT may not use (15 atoms): 16 s on 4 vCPUs (AMD EPYC).", "r²SCAN single point, 3 runs (15 atoms): from 8 s (50 k-points) to 19 s (4×4×4 k-mesh, spin-polarised) on 4 vCPUs (Intel Xeon), summing to 45 s.", "r²SCAN relaxation (15 atoms, 4×4×4 k-mesh, 6 steps): 25 s on 4 vCPUs (Intel Xeon).", "r²SCAN single point with band energies, 3 runs (15 atoms, 4×4×4 k-mesh): from 9 s (bands at 15 k-points) to 17 s (bands at 62 k-points) on 4 vCPUs (Intel Xeon), summing to 36 s.", "r²SCAN+SOC single point with band energies (15 atoms, 50 k-points, bands at 12 k-points): 12 s on 16 vCPUs (Intel Xeon).", "Together these used 11 vCPU-minutes."]}}